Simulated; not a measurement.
{"formula": "Li4(OH)3I", "space_group": "P2_1/m", "property": "refractive index and optical absorption", "method": {"name": "r²SCAN by independent particles, moved to HSE06's gap, without excitons, local fields, phonons or spin–orbit coupling", "program": "dft", "known_error": "In our tests on 54 crystals with direct gaps over 1.2 eV, it missed the refractive index measured below the gap by 3% on average, while Abbe numbers were about a quarter too high, and absorption near the edge was often only half the measured."}, "notes": ["If p, d or f levels of I form a band edge, spin–orbit coupling mixes them, which can shrink the spread between polarisations.", "The remaining notes are on the crystal's structure and ground state.", "The gap in r²SCAN is typically 20 to 30% too narrow, by our tests.", "With spin–orbit coupling a gap in r²SCAN is usually too narrow, so it needn't be nearer the real one than the gap without."], "caution": "Some of these results are doubtful; see the notes after them.", "values": {"refractive_index_at_long_wavelengths": 1.61, "electronic_permittivity": 2.58, "refractive_index_at_589_nm": 1.63, "refractive_index_at_589_nm_by_polarisation": {"along b": 1.62, "at 7° from a": 1.63, "nearly perpendicular to the ab plane": 1.64}, "birefringence_at_long_wavelengths": 0.021, "birefringence_at_589_nm": 0.021, "abbe_number": 36, "onset_of_direct_absorption_at_1_per_μm_eV": 5.62, "onset_above_band_gap_eV": 0.02, "onset_of_direct_absorption_at_10_per_μm_eV": 6.14, "direct_absorption_at_589_nm_per_μm": 0, "efficiency_of_an_ideal_solar_cell_0.5_μm_thick_by_direct_absorption_percent": 0.0}, "structure": {"cell": {"a": 5.436, "b": 7.798, "c": 6.954, "beta": 92.93}, "sites": [["Li", "2e", 0.0891, 0.25, 0.284], ["Li", "2e", 0.4201, 0.25, 0.0717], ["Li", "4f", 0.1525, 0.5287, 0.8801], ["O", "2e", 0.7402, 0.25, 0.2084], ["O", "4f", 0.2052, 0.0617, 0.1348], ["H", "2e", 0.665, 0.25, 0.3313], ["H", "4f", 0.294, 0.5198, 0.2161], ["I", "2e", 0.3296, 0.25, 0.6508]], "relaxed_in": "r²SCAN", "starting_structure": "a guess, made by putting other elements into another crystal's structure, and relaxing or resizing it with learned potentials"}, "ground_state": {"method": "r²SCAN", "program": "dft", "energy_above_hull_meV_per_atom": 0, "magnetic_order": "none"}, "notes_on_the_results": {"notes": ["Every transition is moved up by 0.61 eV, which makes the least direct gap 5.61 eV, as in HSE06. That is also its band gap.", "The transition across r²SCAN's least direct gap, at Γ, is allowed: its Kane energy 2|p|²/m is 4.67 eV, as a mean over polarisations. That is summed over the 2 transitions within about 0.03 eV of the lowest.", "Some polarisation reaches 1 per μm at 5.61 eV, and at 5.97 eV all of them do, a spread of 0.36 eV. The first polarisation lies along b and the last at 17° from c, 90° apart.", "Up to 13 eV, the mean ε₂, smoothed by 0.1 eV, has peaks of 4.6 at 8.4 eV and 2.6 at 10.5 eV.", "Spin–orbit coupling, which is left out, narrows the least direct gap by 0.29 eV, and may move the onsets by as much.", "The onsets share the error of HSE06's gap. In our tests on crystals other than halides to which it gave 4 to 6 eV, HSE06 missed 14 measured band gaps by 0.4 eV on average, nearly always too narrow, and 28 edges of absorption by as much, either way."]}, "run_times": {"this_property": ["HSE06 single point with band energies (22 atoms, 20 k-points, bands at 6 k-points): 11 s on 16 vCPUs (AMD EPYC).", "r²SCAN single point with independent-particle optics (22 atoms, 60 k-points, 115 bands, k·p interpolation between the k-points): 34 s on 4 vCPUs (Intel Xeon).", "r²SCAN single point with independent-particle optics (22 atoms, 60 k-points, 1 k-point for the optics, 41 empty bands): 15 s on 4 vCPUs (Intel Xeon).", "Together these used 6.2 vCPU-minutes."]}}